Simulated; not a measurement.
{"formula": "C26H10F2N4Se2", "space_group": "P-1", "property": "refractive index and optical absorption", "method": {"name": "r²SCAN+rVV10 by independent particles, moved to HSE06's gap, without excitons, local fields, phonons or spin–orbit coupling", "program": "dft", "known_error": "In our tests on three crystals of molecules or rare-gas atoms the refractive index was 6 to 9% too high, partly because their relaxed cells are denser than the measured ones."}, "notes": ["Local fields, which are strong in a molecule or a molecular ion, would lower the index most along its bonds, and can halve the birefringence.", "The onsets rest on HSE06's gap, which is too narrow in such crystals, and leave out excitons, which lower a real edge and so take back much of that error, or reverse it. In our two tests, that gap lay 0.3 and 0.4 eV above the measured edge of absorption."], "caution": "The crystal's structure or ground state is in some doubt; see the notes after the results.", "structure": {"cell": {"a": 6.942, "b": 7.843, "c": 9.097, "alpha": 80.69, "beta": 89.21, "gamma": 87.6}, "sites": [["C", "2i", 0.0055, 0.4489, 0.3576], ["C", "2i", 0.0477, 0.6619, 0.5203], ["C", "2i", 0.0574, 0.6196, 0.3726], ["C", "2i", 0.1159, 0.737, 0.25], ["C", "2i", 0.1312, 0.6901, 0.1062], ["C", "2i", 0.1661, 0.9092, 0.2549], ["C", "2i", 0.2982, 0.0326, 0.7414], ["C", "2i", 0.3061, 0.0993, 0.8749], ["C", "2i", 0.3496, 0.1312, 0.608], ["C", "2i", 0.364, 0.2659, 0.8778], ["C", "2i", 0.4127, 0.2991, 0.6076], ["C", "2i", 0.4173, 0.3654, 0.744], ["C", "2i", 0.4736, 0.4207, 0.4846], ["H", "2i", 0.0065, 0.4076, 0.2494], ["H", "2i", 0.2486, 0.9033, 0.7442], ["H", "2i", 0.2651, 0.0203, 0.9783], ["H", "2i", 0.3405, 0.0816, 0.5037], ["H", "2i", 0.3647, 0.3166, 0.9817], ["N", "2i", 0.1479, 0.6564, 0.9871], ["N", "2i", 0.2089, 0.0516, 0.248], ["Se", "2i", 0.5, 0.4053, 0.281], ["F", "2i", 0.0966, 0.8207, 0.5357]], "relaxed_in": "r²SCAN+rVV10", "starting_structure": "a measured one from the Crystallography Open Database"}, "values": {"refractive_index_at_long_wavelengths": 2.39, "electronic_permittivity": 5.92, "refractive_index_at_589_nm": 1.58, "refractive_index_at_589_nm_by_polarisation": {"at 47° from c": 1.36, "at 21° from a": 1.19, "at 36° from b": 2.23}, "birefringence_at_long_wavelengths": 1.0, "birefringence_at_589_nm": 1.036, "abbe_number": null, "onset_of_direct_absorption_at_1_per_μm_eV": 0.88, "onset_above_band_gap_eV": 0.08, "onset_of_direct_absorption_at_10_per_μm_eV": 1.46, "direct_absorption_at_589_nm_per_μm": 42, "efficiency_of_an_ideal_solar_cell_0.5_μm_thick_by_direct_absorption_percent": 22.2}, "ground_state": {"method": "r²SCAN+rVV10", "program": "dft", "energy_above_hull_meV_per_atom": 394, "magnetic_order": "none"}, "notes_on_the_results": {"notes": ["Every transition is moved up by 0.39 eV, which makes the least direct gap 0.86 eV, as in HSE06. The band gap in HSE06 is 0.81 eV, and without phonons nothing is absorbed between the two.", "The transition across r²SCAN+rVV10's least direct gap, at Γ, is weak: its Kane energy 2|p|²/m is 0.06 eV, as a mean over polarisations. The first transition at that point whose mean Kane energy is 1 eV or more lies 1.04 eV higher.", "Some polarisation reaches 1 per μm at 0.86 eV, and each has done so by 2.78 eV. But they don't all reach it at once until 3.21 eV.", "Up to 8 eV, the mean ε₂, smoothed by 0.1 eV, has 8 peaks, of which the lowest in energy and the most prominent are 1.1 at 1.0 eV, 13 at 2.0 eV, 5.1 at 3.9 eV and 3.6 at 5.2 eV.", "Light of 589 nm lies above the direct gap, so the index there is the real part of a complex one, which we haven't tested and which can change fast with the wavelength. The mean index doesn't rise from 656 nm to 486, where it is 3.37 and 1.24, so it has no Abbe number.", "The mean indices, the absorption, its onsets and the efficiency are from n and k averaged over the three principal polarisations, whose permittivities are the eigenvalues of the complex tensor. The electronic permittivity is the mean of those eigenvalues in the static limit, and so needn't be the mean index squared. At 589 nm the three polarisations have indices of 1.13, 1.37 and 2.23, and coefficients 4πk/λ of 4.5, 122 and 0.21 per μm. The principal polarisations aren't all linear here, so their indices differ from those of linear ones, which give the birefringence. The onsets that are given for single polarisations are for linear ones, which needn't be these. Where the polarisations differ much, a real film or powder can be far from their mean, depending on its grains' size and orientation. For the second polarisation, ε₁ is negative, and a flat face would reflect 86% of the light, so the coefficient says how fast light dies away inside the crystal, and not how much of a beam is absorbed. Strong transitions at lower photon energies push at least one polarisation's ε₁ near or below zero there. Local fields and those transitions' lifetimes would move and weaken that resonance, so the values at this wavelength are only rough.", "Sunlight (AM1.5G) offers 54.0 mA/cm² above the band gap of 0.81 eV, of which a film 500 nm thick on a mirror, with no reflection at its front, absorbs 46.4 by direct transitions. With only the radiative loss of a perfect absorber with that gap, a film's efficiency would be 22.2%.", "At photon energies where a polarisation has a negative ε₁ and an ε₂ under 0.05, it reflects light and hardly absorbs it, so its k counts as zero in the absorption, the onsets and the efficiency.", "The remaining notes are on the crystal's structure and ground state.", "Its volume ends 7% smaller than in the measured structure from which it began. The calculation leaves out thermal and zero-point expansion.", "In r²SCAN+rVV10, a gap as narrow as this crystal's is often half the real one, or less."]}, "run_times": {"this_property": ["HSE06 single point with band energies (44 atoms, 36 k-points, bands at 6 k-points): 38 s on 32 vCPUs (Intel Xeon).", "r²SCAN+rVV10 single point with independent-particle optics (44 atoms, 72 k-points, 36-point k-mesh for the optics, 204 bands, k·p interpolation between the k-points): 87 s on 16 vCPUs (Intel Xeon).", "r²SCAN+rVV10 single point with independent-particle optics (44 atoms, 72 k-points, 1 k-point for the optics, 50 empty bands): 51 s on 16 vCPUs (Intel Xeon).", "Together these used 57 vCPU-minutes."]}}